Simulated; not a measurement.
{"formula": "Pu(BF4)3", "space_group": "P6_3/m", "property": "refractive index and optical absorption", "method": {"name": "r²SCAN by independent particles, moved to HSE06's gap, without excitons, local fields, phonons or spin–orbit coupling", "program": "dft", "known_error": "We have no test on magnets, and in our tests on 54 other crystals with direct gaps over 1.2 eV, it missed the refractive index measured below the gap by 3% on average."}, "notes": ["Spin–orbit coupling, which is left out, splits a partly filled f shell, and may change the gap and this spectrum markedly.", "The onsets share the error of HSE06's gap. We have no test on such magnets, and in our tests on four magnetic dioxides of actinides HSE06 missed the measured gap by 0.3 eV on average.", "The remaining notes are on the crystal's structure and ground state.", "A partly filled 5f shell has several states in r²SCAN, and a calculation can end in one that is up to 0.1 eV per atom above the lowest, with another gap and another ranking of the magnetic orders.", "r²SCAN puts the filled 5f levels of plutonium too high and the empty ones too low, so the real gap may be much wider than r²SCAN's, as it was by 1.5 to 2 eV in our tests of three dioxides.", "With spin–orbit coupling a gap in r²SCAN is usually too narrow, so it needn't be nearer the real one than the gap without.", "r²SCAN can choose the wrong magnetic order, or give one to a crystal that really has none."], "caution": "Some of these results are doubtful; see the notes after them.", "values": {"refractive_index_at_long_wavelengths": 1.39, "electronic_permittivity": 1.93, "refractive_index_at_589_nm": 1.39, "refractive_index_at_589_nm_by_polarisation": {"across c": 1.39, "along c": 1.4}, "birefringence_at_long_wavelengths": 0.004, "birefringence_at_589_nm": 0.004, "abbe_number": 110, "onset_of_direct_absorption_at_1_per_μm_eV": 7.45, "onset_above_band_gap_eV": 3.74, "onset_of_direct_absorption_at_10_per_μm_eV": 8.42, "direct_absorption_at_589_nm_per_μm": 0, "efficiency_of_an_ideal_solar_cell_0.5_μm_thick_by_direct_absorption_percent": 0.1}, "structure": {"cell": {"a": 9.002, "c": 5.85}, "sites": [["Pu", "2c", "1/3", "2/3", 0.25], ["B", "6h", 0.3843, 0.0932, 0.25], ["F", "6h", 0.0255, 0.4724, 0.25], ["F", "6h", 0.2138, 0.0135, 0.25], ["F", "12i", 0.2008, 0.7431, 0.5548]], "relaxed_in": "r²SCAN", "starting_structure": "a calculated one from the Alexandria database"}, "ground_state": {"method": "r²SCAN", "program": "dft", "energy_above_hull_meV_per_atom": 0, "magnetic_order": "ferromagnetic", "kind_of_order_is_decided_in_this_method": false}, "notes_on_the_results": {"notes": ["Every transition is moved up by 2.70 eV, which makes the least direct gap 3.72 eV, as in HSE06. That is also its band gap, to within 0.02 eV.", "The transition across r²SCAN's least direct gap, at L, is forbidden or nearly so: its Kane energy 2|p|²/m is under 0.01 eV. No transition at that point up to 3.0 eV higher has a mean Kane energy of 1 eV.", "Direct absorption that is under 1 per μm, but can still matter in a thick piece, begins at the least direct gap of 3.72 eV.", "Some polarisation reaches 1 per μm at 3.72 eV, but from 4.61 to 7.43 eV none does, and only at 7.46 eV do they all. By axis, it is first reached at 7.44 eV across c and 4.37 eV along c. In between, the strongest absorption falls back to 0.00 per μm, at 4.13 eV.", "Up to 11 eV, the mean ε₂, smoothed by 0.1 eV, has peaks of 0.13 at 7.6 eV, 0.52 at 8.5 eV, 0.88 at 9.3 eV and 0.30 at 10.5 eV.", "The shift exceeds the gap that it corrects, so the strength of the absorption near the edge is uncertain. Where that absorption is strong, the index is uncertain too, even at long wavelengths. In a magnet one shift for all transitions is crude, and those within an ion's own shell, which colour many such crystals, are missing. Its magnetic order, with its orbitals, has less symmetry than the given structure, and so adds to any difference between polarisations. Domains, or warmth, would average that part out. With Pu, spin–orbit coupling could lower the edge by anything from almost nothing to about 1.2 eV, and no value from this spectrum is corrected for that. If p, d or f levels of Pu form a band edge, spin–orbit coupling mixes them, which can brighten a weak or forbidden transition, though not one that parity forbids, and can shrink the spread between polarisations. r²SCAN misplaces the f levels of Pu, so the transitions from or to them are unreliable.", "A weaker band lies below the main absorption, and the onset at 1 per μm may be either's.", "The remaining notes are on the crystal's structure and ground state.", "The ground state's moments on plutonium are the spins alone, without the orbital moments that spin–orbit coupling brings. The real moments on plutonium, and their order, may be quite different, or they may vanish.", "The magnetic order is undecided, since the lowest states are too close to rank with confidence.", "A distortion to a lower symmetry strains the crystal by up to 0.8% and shifts atoms by up to 0.06 Å, which is averaged out in the structure that is given."]}, "run_times": {"this_property": ["HSE06 single point with band energies, 2 runs (32 atoms, 24 k-points, bands at 4 k-points, spin-polarised): 16 to 21 min each on 16 vCPUs (Intel Xeon).", "PBEsol+U single point, 2 runs (32 atoms, 9 k-points, spin-polarised): 30 to 45 s each on 4 vCPUs (Intel Xeon).", "PBEsol+U search for the lowest filling of the orbitals (32 atoms, 9 k-points, spin-polarised, light settings): 2.7 min on 4 vCPUs (Intel Xeon).", "r²SCAN single point with independent-particle optics, 2 runs (32 atoms, 120 k-points, spin-polarised): 69 s (1 k-point for the optics, 65 empty bands) and 46 min (115 empty bands, k·p interpolation between the k-points) on 16 vCPUs.", "Together these used 23 vCPU-hours."]}}